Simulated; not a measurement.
{"formula": "Y5ScN6", "space_group": "C2/m", "property": "point defect", "of": {"defect": "C on N's site", "site": ["N", "8j", 0.2443, 0.3375, 0.7455]}, "method": {"name": "HSE06 supercell at one k-point, with the atoms held where r²SCAN left them after a search in PBEsol, and corrected for its size", "program": "VASP 6.6.1, with our DFT code for the band gap and the permittivities, and pydefect 0.10.1 for the correction"}, "notes": ["VASP then ran HSE06 on six of the defect's structures and on the perfect cell, with the atoms held. Those are the states that were stable in r²SCAN or might become so, and the hybrid hasn't tested any other charge. The valence-band top is the perfect cell's highest level, moved by r²SCAN's step from its k-point to the true top, and the gap of 1.1 eV is HSE06's by our DFT code.", "Only the nearest neighbours are listed, so longer bonds may be left out."], "structure": {"cell": {"a": 5.923, "b": 10.26, "c": 5.92, "beta": 109.47}, "sites": [["Y", "2a", 0, 0, 0], ["Y", "4g", 0, 0.335, 0], ["Y", "4h", 0, 0.1669, 0.5], ["Sc", "2d", 0, 0.5, 0.5], ["N", "4i", 0.2568, 0, 0.7452], ["N", "8j", 0.2443, 0.3375, 0.7455]], "relaxed_in": "r²SCAN", "starting_structure": "a calculated one from the Alexandria database"}, "values": {"host_band_gap_eV": 1.07, "further_charges_may_be_stable": true}, "ground_state": {"method": "r²SCAN", "program": "our DFT code", "energy_above_hull_meV_per_atom": 35, "magnetic_order": "none"}, "notes_on_the_results": {"notes": ["Charges from +3 to −1 were calculated, in a supercell of 60 atoms whose images lie 9.7 Å apart. There, at one mean-value k-point, away from Γ, VASP relaxed 17 defect structures with PBEsol, and then, with r²SCAN, the best at each charge that the defect held. A relaxation stops, often at its first step in the second functional, once it is predicted to gain under 4 meV more in the first or 8 meV in the second, and that gain is counted. One that runs out of steps may have up to 50 meV left. The size correction (after Kumagai and Oba) uses a static permittivity of 94 to 135 by axis. Of two sites it is on the one that is lowest at a charge of −1, by 0.00 eV in PBEsol. Its other charges were started only there, and on another site its levels may differ.", "As the Fermi level rises through the gap, the defect's charge goes from +3 to 0, then −1. (+3/0) lies 0.42 eV above the valence-band top and 0.65 eV below the conduction-band bottom. It takes more than one electron at once (negative U), and there the charge +2 lies 0.50 eV higher and +1 lies 0.08 eV higher. (0/−1) lies 0.71 eV above the valence-band top and 0.35 eV below the conduction-band bottom.", "Counting from the valence-band top, the study from r²SCAN's energies, in the same gap, has (+3/+1) at 0.25 eV; (+1/0) at 0.42 eV; (0/−1) at 0.77 eV.", "At a charge of −1, it has 1 Sc at 2.31 Å and 5 Y at 2.41 to 2.49 Å, where N had 1 Sc at 2.36 Å and 5 Y at 2.41 to 2.49 Å. At a charge of 0, with one unpaired electron and 45% of the atoms' spin on one C, it has 1 Sc at 2.39 Å and 5 Y at 2.40 to 2.52 Å, where N had 1 Sc at 2.36 Å and 5 Y at 2.41 to 2.49 Å. At a charge of +3, it has 1 N at 1.30 Å, 1 Sc at 2.32 Å and 3 Y at 2.46 to 2.58 Å, where N had 1 Sc at 2.36 Å and 5 Y at 2.41 to 2.49 Å (of which 2 Y are now 2.79 to 2.97 Å away), and lies 0.5 Å off the site, and one N atom has moved 1.6 Å towards the defect's site.", "The remaining notes are on the crystal's structure and ground state.", "At its size, the gap in r²SCAN is typically 20 to 40% too narrow, by our tests, and can be under half the real one."], "on_the_method": {"known_error": "Only two deep acceptors' levels were checked, which were 0.06 and 0.13 eV deeper than measured."}}, "run_times": {"this_property": ["Our DFT code, r²SCAN single point (12 atoms, 4×4×4 k-mesh): 7 s on 4 vCPUs (AMD EPYC).", "Our DFT code, HSE06 single point with band energies (12 atoms, 100 k-points, bands at 5 k-points): 63 s on 16 vCPUs (AMD EPYC).", "Our DFT code, r²SCAN single point with band energies (12 atoms, 5×5×5 k-mesh, bands at 4 k-points): 13 s on 4 vCPUs (AMD EPYC).", "Our DFT code, r²SCAN DFPT Γ-point phonons, permittivity and Born charges with their ground state (12 atoms, 135 k-points, 525-point k-mesh for the density and further k-points of its own for the field's response): 1.7 min on 16 vCPUs (AMD EPYC).", "pydefect, finite-size charge corrections, 29 runs: 2 to 3 s each on 4 vCPUs, summing to 70 s.", "Its runs, timed or not, include those on the perfect crystal, and the semilocal search for the defect's structures."]}}